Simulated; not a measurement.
{"formula": "K3BiP2S8", "space_group": "P2_12_12_1", "property": "refractive index and optical absorption", "method": {"name": "r²SCAN+rVV10 by independent particles, moved to HSE06's gap, without excitons, local fields, phonons or spin–orbit coupling", "program": "dft", "known_error": "In our tests on 54 crystals with direct gaps over 1.2 eV, it missed the refractive index measured below the gap by 3% on average, while Abbe numbers were about a quarter too high, and absorption near the edge was often only half the measured."}, "notes": ["If p, d or f levels of Bi form a band edge, spin–orbit coupling mixes them, which can brighten a weak or forbidden transition, though not one that parity forbids, and can shrink the spread between polarisations.", "The onsets share the error of HSE06's gap. In our tests on 56 compounds of Tl, Pb or Bi, HSE06 without spin–orbit coupling missed the measured gap by 0.5 eV on average, and was usually too wide.", "The remaining notes are on the crystal's structure and ground state.", "Without spin–orbit coupling, the gap in r²SCAN+rVV10 of a compound of Pb, Bi or Po can be far wider than the real one, as it is in PbTe and Bi₂Te₃.", "With spin–orbit coupling a gap in r²SCAN+rVV10 is usually too narrow, so it needn't be nearer the real one than the gap without."], "caution": "Some of these results are doubtful; see the notes after them.", "structure": {"cell": {"a": 6.757, "b": 8.987, "c": 23.757}, "sites": [["K", "4a", 0.0006, 0.0796, 0.2866], ["K", "4a", 0.0074, 0.5334, 0.8104], ["K", "4a", 0.0059, 0.2485, 0.0754], ["Bi", "4a", 0.0563, 0.3565, 0.5517], ["P", "4a", 0.0074, 0.1235, 0.845], ["P", "4a", 0.0284, 0.8463, 0.0934], ["S", "4a", 0.0091, 0.6523, 0.567], ["S", "4a", 0.0204, 0.9027, 0.1742], ["S", "4a", 0.0285, 0.894, 0.834], ["S", "4a", 0.0579, 0.6174, 0.0802], ["S", "4a", 0.2281, 0.4158, 0.445], ["S", "4a", 0.2373, 0.7051, 0.6911], ["S", "4a", 0.2382, 0.0615, 0.5512], ["S", "4a", 0.252, 0.2207, 0.815]], "relaxed_in": "r²SCAN+rVV10", "starting_structure": "a calculated one from the Materials Project"}, "values": {"refractive_index_at_long_wavelengths": 2.23, "electronic_permittivity": 4.99, "refractive_index_at_589_nm": 2.36, "refractive_index_at_589_nm_by_polarisation": {"along a": 2.35, "along b": 2.31, "along c": 2.4}, "birefringence_at_long_wavelengths": 0.067, "birefringence_at_589_nm": 0.092, "abbe_number": 13, "onset_of_direct_absorption_at_1_per_μm_eV": 3.29, "onset_above_band_gap_eV": 0.43, "onset_of_direct_absorption_at_10_per_μm_eV": 3.72, "direct_absorption_at_589_nm_per_μm": 0, "efficiency_of_an_ideal_solar_cell_0.5_μm_thick_by_direct_absorption_percent": 2.8}, "ground_state": {"method": "r²SCAN+rVV10", "program": "dft", "energy_above_hull_meV_per_atom": 0, "magnetic_order": "none"}, "notes_on_the_results": {"notes": ["Every transition is moved up by 0.62 eV, which makes the least direct gap 2.85 eV, as in HSE06. That is also its band gap.", "The transition across r²SCAN+rVV10's least direct gap, at Γ, is forbidden or nearly so: its Kane energy 2|p|²/m is under 0.01 eV. The first transition at that point whose mean Kane energy is 1 eV or more lies 1.14 eV higher.", "Direct absorption that is under 1 per μm, but can still matter in a thick piece, begins at the least direct gap of 2.85 eV.", "Some polarisation reaches 1 per μm at 3.26 eV, and at 3.39 eV all of them do, a spread of 0.13 eV. By axis, it is first reached at 3.26 eV along a, 3.39 eV along b and 3.31 eV along c.", "Up to 10 eV, the mean ε₂, smoothed by 0.1 eV, has peaks of 5.4 at 5.4 eV and 6.3 at 8.2 eV.", "Sunlight (AM1.5G) offers 2.7 mA/cm² above the band gap of 2.85 eV, of which a film 500 nm thick on a mirror, with no reflection at its front, absorbs 1.2. With only the radiative loss of a perfect absorber with that gap, a film's efficiency would be 2.8%.", "Spin–orbit coupling, which is left out, narrows the least direct gap by 0.47 eV, and may move the onsets by as much. The Abbe number would be lower, with the edge so near to blue light. A solar cell's efficiency could be far from this one.", "The remaining notes are on the crystal's structure and ground state.", "The ground state's band edges weren't searched for again with spin–orbit coupling, so its gap with that may be too wide."]}, "run_times": {"this_property": ["HSE06 single point with band energies (56 atoms, 4 k-points, bands at 7 k-points): 1.7 min on 32 vCPUs (AMD EPYC).", "r²SCAN+rVV10 single point with independent-particle optics (56 atoms, 12 k-points, 6-point k-mesh for the optics, 459 bands, k·p interpolation between the k-points): 82 s on 16 vCPUs (AMD EPYC).", "r²SCAN+rVV10 single point with independent-particle optics (56 atoms, 12 k-points, 1 k-point for the optics, 97 empty bands): 87 s on 16 vCPUs (AMD EPYC).", "Together these used 99 vCPU-minutes."]}}